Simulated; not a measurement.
{"formula": "C12H10AgN3O5", "space_group": "C2", "property": "Bader charges", "method": {"name": "r²SCAN+rVV10, with Bader's analysis of the density", "program": "our DFT code", "known_error": "In our tests on over 100 crystals, our DFT code's and VASP's mean charges of an element differed by 0.01 e in the median, and by about 0.3 e at most, in perchlorates, where our DFT code's match a calculation with all the electrons."}, "notes": ["Sites are numbered by element in the order of the structure's list, and are given only where an element's atoms differ by 0.05 e or more.", "A Bader charge is not an oxidation state: in a salt it's usually smaller, and in an alloy it also counts how the atoms share the space.", "Our own script averages the atoms' charges, and gives any maximum of the density on a bond between two like atoms of a non-metal or metalloid to those atoms.", "The remaining notes are on the crystal's structure and ground state.", "r²SCAN+rVV10 puts Cu's and Ag's filled d levels too high, so such a compound's gap is typically 0.6 to 1.1 eV too narrow, and can close."], "values": {"mean_charges_e": {"Ag": 0.63, "C": 0.34, "O": -0.82, "N": -0.58, "H": 0.12}, "charges_of_unlike_sites_e": {"C1": 0.52, "C2": 0.53, "C3": -0.03, "C4": 1.02, "C5": 0.01, "C6": -0.02, "O1": -0.58, "O2": -0.58, "O3": -1.19, "N1": 0.88, "N2": -1.31, "H1": 0.15, "H2": 0.12, "H3": 0.09, "H4": 0.1, "H5": 0.13}, "mean_basin_volumes_Å3": {"Ag": 21.1, "C": 9.4, "O": 16.8, "N": 10.0, "H": 5.8}}, "structure": {"cell": {"a": 22.259, "b": 7.771, "c": 3.545, "beta": 90.96}, "sites": [["Ag", "2a", 0, -0.003, 0], ["C", "4c", 0.0945, 0.2225, 0.4112], ["C", "4c", 0.1248, 0.9396, 0.4023], ["C", "4c", 0.148, 0.2733, 0.5865], ["C", "4c", 0.1552, 0.4568, 0.6763], ["C", "4c", 0.1791, 0.9796, 0.5807], ["C", "4c", 0.1912, 0.1491, 0.6742], ["O", "2a", 0, 0.4556, 0], ["O", "4c", 0.044, 0.6978, 0.8727], ["O", "4c", 0.1963, 0.5147, 0.8687], ["N", "2a", 0, 0.616, 0], ["N", "4c", 0.0828, 0.0586, 0.3191], ["H", "4c", 0.06, 0.3167, 0.3412], ["H", "4c", 0.1137, 0.8092, 0.3187], ["H", "4c", 0.1192, 0.5407, 0.5638], ["H", "4c", 0.211, 0.8783, 0.6451], ["H", "4c", 0.2331, 0.1845, 0.8143]], "relaxed_in": "r²SCAN+rVV10", "starting_structure": "a measured one from the Crystallography Open Database"}, "ground_state": {"method": "r²SCAN+rVV10", "program": "our DFT code", "energy_above_hull_meV_per_atom": 408, "magnetic_order": "none"}, "notes_on_the_results": {"notes": ["The remaining notes are on the crystal's structure and ground state.", "Its volume ends 5% smaller than in the measured structure from which it began. The calculation leaves out thermal and zero-point expansion."]}, "run_times": {"this_property": ["Our DFT code, r²SCAN+rVV10 single point with Bader charges (31 atoms, 144 k-points): 25 s on 16 vCPUs (AMD EPYC)."]}}